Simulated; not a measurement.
{"formula": "BiCuSe2", "space_group": "Pnma", "property": "refractive index and optical absorption", "method": {"name": "r²SCAN+rVV10 by independent particles, moved to HSE06's gap, without excitons, local fields, phonons or spin–orbit coupling", "program": "dft", "known_error": "In our tests on 54 crystals with direct gaps over 1.2 eV, it missed the refractive index measured below the gap by 3% on average, while Abbe numbers were about a quarter too high, and absorption near the edge was often only half the measured."}, "notes": ["If p, d or f levels of Bi form a band edge, spin–orbit coupling mixes them, which can brighten a weak or forbidden transition, though not one that parity forbids.", "The onsets share the error of HSE06's gap. In our tests on 56 compounds of Tl, Pb or Bi, HSE06 without spin–orbit coupling missed the measured gap by 0.5 eV on average, and was usually too wide.", "Coordinates of k are in the reciprocal axes of the conventional cell.", "The remaining notes are on the crystal's structure and ground state.", "The ground state's band edges weren't searched for again with spin–orbit coupling, so its gap with that may be too wide. The ground state's two gaps alone don't show whether spin–orbit coupling has inverted the bands.", "r²SCAN+rVV10 puts Cu's and Ag's filled d levels too high, so such a compound's gap is typically 0.6 to 1.1 eV too narrow, and can close.", "With spin–orbit coupling a gap in r²SCAN+rVV10 is usually too narrow, unless the bands are inverted, so it needn't be nearer the real one than the gap without."], "caution": "Some of these results are doubtful; see the notes after them.", "structure": {"cell": {"a": 6.484, "b": 4.082, "c": 14.851}, "sites": [["Bi", "4c", 0.2299, 0.25, 0.0572], ["Cu", "4c", 0.2485, 0.25, 0.8289], ["Se", "4c", 0.1347, 0.25, 0.4002], ["Se", "4c", 0.3812, 0.25, 0.6774]], "relaxed_in": "r²SCAN+rVV10", "starting_structure": "a calculated one from the Open Quantum Materials Database"}, "values": {"refractive_index_at_long_wavelengths": 3.78, "electronic_permittivity": 14.3, "refractive_index_at_589_nm": 4.71, "refractive_index_at_589_nm_by_polarisation": {"along a": 4.99, "along b": 4.74, "along c": 4.38}, "birefringence_at_long_wavelengths": 0.151, "birefringence_at_589_nm": 0.617, "abbe_number": null, "onset_of_direct_absorption_at_1_per_μm_eV": 1.4, "onset_above_band_gap_eV": 0.39, "onset_of_direct_absorption_at_10_per_μm_eV": 1.6, "direct_absorption_at_589_nm_per_μm": 36, "efficiency_of_an_ideal_solar_cell_0.5_μm_thick_by_direct_absorption_percent": 21.7}, "ground_state": {"method": "r²SCAN+rVV10", "program": "dft", "energy_above_hull_meV_per_atom": 26, "magnetic_order": "none"}, "notes_on_the_results": {"notes": ["Every transition is moved up by 0.50 eV, which makes the least direct gap 1.22 eV, as in HSE06. The band gap in HSE06 is 1.00 eV, and without phonons nothing is absorbed between the two.", "The transition across r²SCAN+rVV10's least direct gap, at a point near k = (0.25, 0, 0), is forbidden or nearly so: its Kane energy 2|p|²/m is under 0.01 eV. The first transition at that point whose mean Kane energy is 1 eV or more lies 0.38 eV higher.", "The polarisations' onsets lie close together: their spread, from where one reaches 1 per μm to where all do, is 0.06 eV.", "Up to 8 eV, the mean ε₂, smoothed, has a peak of 20 at 2.6 eV.", "Light of 589 nm lies above the direct gap, so the index there is the real part of a complex one, which we haven't tested and which can change fast with the wavelength. The mean index doesn't rise from 656 nm to 486, where it is 4.85 and 4.26, so it has no Abbe number.", "Sunlight (AM1.5G) offers 48.0 mA/cm² above the band gap of 1.00 eV, of which a film 500 nm thick on a mirror, with no reflection at its front, absorbs 33.5 by direct transitions. With only the radiative loss of a perfect absorber with that gap, a film's efficiency would be 21.7%.", "Spin–orbit coupling, which is left out, narrows the least direct gap by 0.31 eV, and may move the onsets by as much. A solar cell's efficiency could be far from this one.", "The remaining notes are on the crystal's structure and ground state.", "Learned potentials relaxed some other structures of this formula and put them higher, and DFT didn't calculate them, so one may still be lower."]}, "run_times": {"this_property": ["HSE06 single point with band energies (16 atoms, 64 k-points, bands at 2 k-points): 58 s on 32 vCPUs (AMD EPYC).", "HSE06 single point (16 atoms, 64 k-points): 2.4 min on 32 vCPUs (AMD EPYC).", "r²SCAN+rVV10 single point with independent-particle optics, 2 runs (16 atoms, 84 k-points): 56 s (1 k-point for the optics, 24 empty bands) and 18 min (72 empty bands) on 4 vCPUs (AMD EPYC).", "Together these used 3.1 vCPU-hours."]}}